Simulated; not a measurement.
{"formula": "MnAs", "space_group": "P6_3/mmc", "property": "relaxed structure and formation energy", "method": {"name": "r²SCAN", "program": "dft", "known_error": "On magnetic metals in our tests, it missed measured formation enthalpies by 0.08 eV per atom and volumes by 2% on average. Its competing phases and elements may have used any of our builds. Put on one zero, their energies agreed within 0.13 meV per atom in nine of ten, but about one magnetic run in fifty ended in another state."}, "notes": ["A learned potential took the relaxation's first steps, and DFT finished it. No distortion of lower symmetry was looked for, except any that an order of spins or orbitals brings, so the crystal may be unstable against one.", "The hull is built from a list of measured and predicted phases of these elements, in the same method. Most of those were relaxed by a learned potential and then loosely by DFT, which in a few left the potential's cell as it was.", "In our tests the cohesive energies of 22 transition metals missed by 0.4 eV per atom on average, and a compound carries its elements' errors in proportion.", "The states at the Fermi level are averaged over about 0.1 eV.", "The formation energy is relative to antiferromagnetic δ-Mn (lower in r²SCAN than its usual form) and black As (not its usual form).", "r²SCAN can give a metal moments that are too large, or that the real one lacks, and can choose the wrong order.", "r²SCAN's large moments on Mn made several metals' volumes over 5% too large in our tests."], "structure": {"cell": {"a": 3.747, "c": 5.705}, "sites": [["Mn", "2a", 0, 0, 0], ["As", "2c", "1/3", "2/3", 0.25]], "relaxed_in": "r²SCAN", "before_relaxation": {"source": "a calculated one from the Materials Project", "space_group": "Pnma", "cell": {"a": 5.557, "b": 3.423, "c": 6.035}, "sites": [["Mn", "4c", 0.0033, 0.25, 0.1898], ["As", "4c", 0.1965, 0.25, 0.5812]]}}, "values": {"formation_energy_eV_per_atom": -0.446, "energy_above_hull_meV_per_atom": 0, "cohesive_energy_eV_per_atom": 3.5, "band_gap_eV": 0.0, "states_at_fermi_level_per_eV_per_atom": 0.4, "unenhanced_sommerfeld_coefficient_mJ_per_K2_per_mol_of_atoms": 0.93, "density_g_per_cm3": 6.22, "volume_Å3_per_atom": 17.34, "magnetic_order": "ferromagnetic", "kind_of_order_is_decided_in_this_method": true, "net_moment_μB_per_formula_unit": 3.65, "dimensions_of_bonding": 3, "is_polar": false, "nearest_neighbours_Å": {"Mn–As": 2.59}, "neighbours": {"Mn": "6 As at 2.59 Å and 2 Mn at 2.85 Å [MnAs₆ octahedron]", "As": "6 Mn at 2.59 Å"}, "lowest_mixture_of_other_formulas": [{"formula": "Mn5As4", "space_group": "Cmc2_1", "share_of_atoms": 0.75, "formation_energy_eV_per_atom": -0.415, "structure_is_from": "the Materials Project"}, {"formula": "MnAs2", "space_group": "Pnnm", "share_of_atoms": 0.25, "formation_energy_eV_per_atom": -0.276, "structure_is_by_analogy": true}], "energy_above_that_mixture_meV_per_atom": -66}, "measured": ["Measured at an unlisted temperature: a = 3.710 Å and c = 5.691 Å (Wyckoff, Crystal Structures, volume 1, 1963; COD 9008898). That cell is probably in the old kX units, and so may be 0.2% too short. The relaxed volume is 2.3% larger.", "The measured enthalpy of formation is −0.295 eV per atom, taken here to be of the form with space group P6_3/mmc (quoted by Podloucky and Redinger, Journal of Physics: Condensed Matter, 2019).", "The measured magnetic order is ferromagnetic, by magnetometry, on a single crystal (Zhigadlo, arXiv:1711.02548, 2017).", "The measured net moment is 3.4 μB per formula unit, extrapolated to 0 K, on a single crystal (quoted by White et al., arXiv:2408.07781, 2024).", "The measured ordered moment of its Mn atoms is 3.3 μB, at 4 K, by neutron diffraction (quoted by Saparov et al., arXiv:1205.3947, 2012).", "The measured Curie temperature is 318.5 K, on heating through a first-order transition, by magnetometry, on a single crystal (Zhigadlo, arXiv:1711.02548, 2017).", "The measured direction of the moments is in the basal plane (quoted by Rungger and Sanvito, arXiv:cond-mat/0601574, 2006).", "The measured magnetocrystalline anisotropy constant is −1.2 MJ/m³, at 77 K, on a bulk sample (quoted by Wikberg et al., arXiv:1012.4717, 2010).", "The measured melting point is about 1208 K (quoted by Zhigadlo, arXiv:1711.02548, 2017).", "The measured Sommerfeld coefficient is 7.97 mJ/K² per mole of formula units, below 8 K, from the heat capacity, on a polycrystal (Saparov et al., arXiv:1205.3947, 2012).", "A measured enthalpy of formation is usually for about 298 K, and from the elements in their standard states. It includes zero-point motion and the heat that the compound and its elements take up from 0 K, which a calculated formation energy leaves out.", "A real order can be non-collinear, or repeat over a longer distance than any of the few arrangements that are calculated.", "A measured moment includes the orbital part, which a calculation without spin–orbit coupling leaves out.", "An ordered moment that is measured by neutrons includes the orbital part, and in an antiferromagnet is lowered by zero-point fluctuations of the spins, while a calculated one is the spin within a sphere.", "Measured: Sommerfeld coefficient 3.98 mJ/(K² mol of atoms) (below 8 K, from the heat capacity, on a polycrystal).", "Measured: band gap 0 eV (metallic, no gap).", "Measured: density 6.18 g/cm³.", "Measured: density 6.3 g/cm³.", "Measured: formation enthalpy -56.9 kJ/mol.", "Measured: formation enthalpy -57 kJ/mol (hexagonal, 298 K).", "Measured: saturation moment per atom 1.725 μB (hexagonal NiAs-type, 4.2 K).", "Measured: saturation moment per atom 1.7 μB (NiAs type, extrapolated to 0 K, magnetization).", "Measured on MnAs (Pnma): volume 16.73 Å³/atom (diffraction)."], "notes_on_the_results": {"notes": ["The crystal's relaxation began in space group Pnma with 8 atoms in the primitive cell, and ended within 0.03 Å of the higher symmetry of space group P6_3/mmc.", "Through its 6 As, Mn shares faces with 2 Mn, edges with 6 Mn, and corners with 12 Mn (Mn–As–Mn 131°).", "No other structure of this formula was found to lie lower.", "The relaxed crystal is itself among the listed phases, one from the Materials Project, and the Materials Project or the COD lists a sample in its space group."]}, "run_times": {"relaxation_and_ground_state": ["r²SCAN single point, 27 runs (spin-polarised): from 8 s (8 atoms, 320 k-points, light settings) to 95 s (16 atoms, 189 k-points, light settings) on 4 vCPUs, summing to 15 min.", "r²SCAN single point (16 atoms, 180 k-points, spin-polarised, light settings): 3 s on one H100 GPU.", "r²SCAN relaxation, 3 runs (spin-polarised): from 18 s (8 atoms, 648 k-points, 6 steps) to 42 s (16 atoms, 352 k-points, 5 steps) on 16 vCPUs, summing to 88 s.", "r²SCAN relaxation, 3 runs (spin-polarised): from 35 s (8 atoms, 280 k-points, 8 steps) to 86 s (8 atoms, 280 k-points, 7 steps) on 4 vCPUs, summing to 3.1 min.", "r²SCAN relaxation, 2 runs (16 atoms, spin-polarised): 5 s (175 k-points, 7 steps) and 5 s (150 k-points, 6 steps) on one H100 GPU.", "r²SCAN single point with band energies (4 atoms, 3,000 k-points, bands at 490 k-points, spin-polarised): 29 s on 4 vCPUs (AMD EPYC 9R45).", "Together these used 97 vCPU-minutes and 13 s of an H100."]}}